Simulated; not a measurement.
{"title": "A matched pair for the selective deposition of Ru: RuO₄, with no inhibitor, on oxidised Co and on SiO₂", "precursor": "RuO₄ [ruthenium tetroxide]", "co-reactant": "H₂ [hydrogen]", "series": ["Selective deposition: RuO₄ [ruthenium tetroxide], with no inhibitor, on two surfaces. The first is each member in turn, and the second is amorphous SiO₂ with 4.1 OH per nm²", "Selective deposition: each precursor, with no inhibitor, on two surfaces. The first is wurtzite CoO(0001) with 5.7 bridging OH per nm² (a model of cobalt's native oxide), and the second is amorphous SiO₂ with 4.1 OH per nm²"], "method": "Plane-wave PAW DFT, on periodic slabs. Learned potentials quenched any glass and proposed the poses and paths, and r²SCAN+rVV10 refined the lowest, so it gives the structures, bond lengths and charges. The other functionals' energies are single points on those structures, with hybrids only where the slab has a gap. A lower pose or path may exist, and only a few sorts of first reaction were searched.", "known_errors": "Such calculations failed our test of whether they predict a measured selectivity. A kinetic rule, which we fixed beforehand, turned their energies into a call of growth on one surface, on the other, or with no selectivity. It was right for 22 of 50 published cases (44%), where always saying “no selectivity” is right for 25. Of the 25 selective cases it got 6 and had 3 backwards, and it called 9 of the other 25 selective. Where all the functionals agreed it was right for 19 of 38. On 24 further cases it got 11, as does that same guess. This tests the slabs, the energies and that rule together, and says nothing of any one energy's accuracy. The simpler comparisons of rates that are given here weren't tested themselves, and neither they nor the methods' agreement should be read as a forecast of whether or where a film grows. Each surface is one small, ideal patch, which is taken to stay as it is. A rate is that of the most reactive site that was found, however scarce, so a face with few such sites can seem as reactive as one with many. Steps, grain boundaries, dirt, later reactions, the precursor's decomposition in the gas and the growth of nuclei are left out, so a ratio of first steps' rates isn't a film's selectivity. This method's transition states missed our check against measurements: r²SCAN+rVV10 put 18 of 19, mostly of small molecules on silicon and metals, lower against the gas than experiments do, and was off by 0.38 eV on average (76% of their mean size, or 3.7 decades in a rate at 250 °C), and rev-vdW-DF2 by 0.30 eV (59%). A second check judged r²SCAN+rVV10's mean errors by pass marks that we fixed beforehand. Its measurements are mostly of small molecules, and its desorptions mostly of weakly bound ones, near 200 K. The 55 free-energy barriers to desorption from metals were 22% off, mostly too high, which passes, but is no better than guessing one value for all (rev-vdW-DF2 was 30% off, mostly too low, and misses). Without Au and Ag r²SCAN+rVV10's error is 32%, which would miss. The 31 on bare oxides and graphite were 18% off, which passes (rev-vdW-DF2 was 29% off, and misses). The 20 prefactors of desorption were 1.5 decades off, mostly too high, which only just passes, but is no better than guessing one value for all. The 16 free-energy barriers to a first reaction on metals were 26% off, mostly too low, which misses (rev-vdW-DF2 was 26% off, mostly too low, and misses). The 14 free-energy barriers to a layer's decomposition on metals were 51% off, mostly too high, which misses, and is no better than guessing one value for all (rev-vdW-DF2 was 50% off, and misses). The worst was four times too high, in a perfect layer that left its fragments no free site, and 3 more layers gave no value. The 10 chances that a precursor reacts at a collision were 4.2 decades off, too high in 8, which misses, and is no better than guessing one value for all (rev-vdW-DF2 was 4.0 decades off, too high in 8, and misses). About half of those references are our estimates from the dose that saturates a face, whereas the calculation is for its best site. The 12 chances that H₂ or CH₄ reacts at a collision with a metal were 1.6 decades off, too high in 12, which passes (rev-vdW-DF2 was 1.0 decades off, too high in 10, and passes). The 43 full layers' densities were 27% off, which misses. On metals the outcome was right for 42 of 43 molecules that react on heating, and 18 of 27 that leave whole, which misses. Another 5 of its slowest cases hadn't ended. No rate was checked for a precursor of Mo, Ru or Hf, on a native oxide, or for any precursor on a layer. On the cobalt oxide, rev-vdW-DF2 and optB88-vdW nearly close the slab's gap (to 0.1 and 0.2 eV, against 0.9 in r²SCAN+rVV10 and 2.6 in HSE06-D3(BJ)), so their values there deserve less trust. For two layers' loss by heat they put the products 0.4 to 1.1 eV (18 to 36%) below r²SCAN+rVV10's, where HSE06-D3(BJ) put them 0.3 eV above. The SiO₂ slab isn't in its lowest form. The values here count from the slab as it was prepared, unless they say otherwise.", "definitions": "Energies are electronic ones, in eV, with no zero-point term. A binding energy, a top and a reaction energy count from the surface and the molecule apart, and are negative where they lie lower. A reaction's top is its highest saddle, or what stands in for one, and its products may lie higher still. Its barrier is that top above the whole molecule's bound state, as it's given. No barrier was searched between that state and the gas or a path's start, so the desorption barrier is taken as the binding's size. A reaction's values are those of the site where its path was followed, and its product may lie lower at another. A table of the fastest reaction's rates takes each method's own fastest at each temperature. A star marks what is bound to the surface, and ·H a molecule or ligand that has taken up a hydrogen.", "rates": {"about": "Rates are by transition-state theory, from each named method's energies on r²SCAN+rVV10's structures, with a value for each temperature. The spread is the range of the methods' logarithms. rev-vdW-DF2 and optB88-vdW are close kin, so their agreement shows little. Gases are ideal, with their translation, rigid rotation, symmetry number and spin. Calculated vibrations are r²SCAN+rVV10's harmonic ones, of the whole molecule and of the surface's light atoms that it engages. A small imaginary one counts as real, and any under 50 cm⁻¹ is raised to that. Estimated vibrations come from a rule of ours, which turns a gas's rigid motions into soft vibrations and is fitted to calculated ones, so their prefactors are only typical ones. On 919 calculated states, most of them outside that fit, it misses the free energy's thermal part by 12% on average (about 13-fold in a rate at 280 °C), and by far more with bulky ligands, so it's shifted to match a like calculated state where there is one. Every site is taken to cover 0.2 nm², to match the calculated one, to ignore its neighbours and to trap each molecule that strikes it while it's empty. Desorption follows from that by detailed balance. “At once” marks a constant over kT/h, about 10¹³ s⁻¹, where this theory fails and no spread is given. A reaction's rate is how fast an unreacted site is converted for good, if that were its only reaction. A product can fall back until its by-product leaves, or until a further step uses it up, which is assumed to take a second. Only the time that a site spends unreacted is counted, so a rate can exceed that step's. The rate includes the wait for a molecule, so it can't exceed the collisions, and methods that all reach that limit may still differ on the barrier. Tunnelling, other conformers and a weakly bound molecule's free gliding are left out, so the spread isn't the whole error. These are single steps on an ideal face, and not rates of growth.", "celsius": [150, 250, 350], "pressures_Pa": {"precursor": 10, "co-reactant": 100}}, "surfaces": {"oxidised Co": {"is": "wurtzite CoO(0001) with 5.7 bridging OH per nm² (a model of cobalt's native oxide)", "note": "A real native oxide is disordered, has the metal beneath it, and is closer to Co(OH)₂ and rock-salt CoO, whose Co has six bonds. Wurtzite stands in for those because a rock-salt slab had several orbital states within about 0.1 eV, between which repeated runs differed. No Hubbard U is applied to Co.", "slab's_band_edges_from_the_vacuum_eV": {"r²SCAN+rVV10": {"highest_filled": -4.19, "lowest_empty": -3.25}, "HSE06-D3(BJ)": {"highest_filled": -5.26, "lowest_empty": -2.65}}}, "SiO₂": {"is": "amorphous SiO₂ with 4.1 OH per nm²", "note": "This is one patch of 1.5 nm² of one glass, whose sites differ from each other and from other patches'. It has strained small rings, and hollows about 5 Å deep.", "slab's_band_edges_from_the_vacuum_eV": {"r²SCAN+rVV10": {"highest_filled": -8.15, "lowest_empty": -1.93}, "HSE06-D3(BJ)": {"highest_filled": -9.09, "lowest_empty": -1.75}}}}, "precursor_on_the_clean_surfaces": {"oxidised Co": {"cell": "1.40 nm², 120 atoms before the gas, 1×1 k-points and 540 eV", "doubts": ["Some of these results are doubtful; see the notes after them."], "whole_molecule": {"held_by": "6 bonds between its O and the face's Co", "shortest_distances_Å": {"its O to the face's Co": 1.92}, "its_most_stretched_bond": "Ru–O, by 17%", "bader_charge_of_the_bound_molecule_e": -2.03, "binding_energy_eV": {"r²SCAN+rVV10": -3.79, "rev-vdW-DF2": -3.8, "optB88-vdW": -3.98, "HSE06-D3(BJ)": -1.51, "spread": "2.47 eV (65%)"}, "vibrations": "calculated", "desorption": {"log10_prefactor_per_second_at_250_C": 17.3, "log10_rate_constant_per_second": {"r²SCAN+rVV10": [-26.9, -18.4, -12.7], "rev-vdW-DF2": [-27.0, -18.5, -12.8], "optB88-vdW": [-29.2, -20.3, -14.3], "HSE06-D3(BJ)": [0.2, 3.5, 5.7], "spread": [29.4, 23.8, 20.0]}}}, "fastest_reaction_by_r²SCAN+rVV10_at_250_C": {"equation": "O–H* + RuO₄ → O–RuO₃(OH)*", "doubts": ["Some of these results are doubtful; see the notes after them."], "sort": "addition of the face's O–H to its oxo ligand", "lengths_at_its_top_Å": {"O–H, parting": 1.24, "H–O, forming": 1.21, "Ru–O, forming": 1.92}, "bader_charge_of_the_gas's_atoms_at_its_end_e": -1.67, "barrier_eV": {"r²SCAN+rVV10": 0.64, "rev-vdW-DF2": 0.76, "optB88-vdW": 0.87, "HSE06-D3(BJ)": 0.07, "spread": "0.80 eV (125%)"}, "top_eV": {"r²SCAN+rVV10": -3.15, "rev-vdW-DF2": -3.03, "optB88-vdW": -3.11, "HSE06-D3(BJ)": -1.44, "spread": "1.71 eV (54%)"}, "vibrations": "calculated", "log10_prefactor_per_second_at_250_C": 12.8, "notes_on_the_results": {"doubts": ["By r²SCAN+rVV10 at 250 °C its product mostly falls back, so its rate rests on the assumed further step, and would be higher if that is quicker.", "The total spin changes on its way, and that crossing wasn't calculated."]}}, "log10_rate_of_the_fastest_reaction_per_site_per_second": {"r²SCAN+rVV10": [-3.3, -2.7, -2.3], "optB88-vdW": [-5.5, -4.4], "HSE06-D3(BJ)": [3.2, 2.5, 0.7]}, "other_reactions": [{"equation": "O–H* + RuO₄ → O* and (RuO₄·H)*", "doubts": ["Some of these results are doubtful; see the notes after them."], "notes_on_the_results": {"doubts": ["At 250 °C its product mostly falls back.", "Another proposed path, which might be lower, came to nothing in DFT.", "The total spin changes on its way, and that crossing wasn't calculated.", "Its reaction energy is that of a lower form of the product, to which no way was calculated."]}}, {"equation": "RuO₄ → RuO₃* + O*", "doubts": ["Some of these results are doubtful; see the notes after them."], "r²SCAN+rVV10": {"top_eV": -2.54}, "notes_on_the_results": {"doubts": ["At 250 °C its product mostly falls back.", "Another proposed path, which might be lower, came to nothing in DFT.", "The total spin changes on its way, and that crossing wasn't calculated."]}}], "notes_on_the_results": {"doubts": ["The face has rearranged under the bound molecule, in that 1 of its Co–O bonds parted. The binding includes that, and no barrier to it was searched for.", "In r²SCAN+rVV10 the bound molecule closes the slab's gap, so part of an electron has probably moved between them, and the binding may depend more than usual on the cell and the functional.", "D3's coefficients for Ru switch near these structures, by a step of about 0.11 eV for each such atom, so HSE06-D3(BJ)'s values are less sure.", "The program warned of the electronic state or energy of the bound molecule (unconfirmed state)."]}}, "SiO₂": {"cell": "1.45 nm², 101 atoms before the gas, 1×1 k-points and 540 eV", "whole_molecule": {"held_by": "no bond or hydrogen bond, going by distances", "shortest_distances_Å": {"its Ru to the face's O": 3.24}, "bader_charge_of_the_bound_molecule_e": -0.02, "binding_energy_eV": {"r²SCAN+rVV10": -0.64, "rev-vdW-DF2": -0.49, "optB88-vdW": -0.7, "HSE06-D3(BJ)": -0.7, "ωB97M-V": -0.62, "spread": "0.21 eV (33%)"}, "vibrations": "calculated", "desorption": {"log10_prefactor_per_second_at_250_C": 15.2, "log10_rate_constant_per_second": {"r²SCAN+rVV10": [8.9, 10.1, 10.9], "rev-vdW-DF2": [10.6, 11.5, 12.1], "optB88-vdW": [8.2, 9.5, 10.4], "HSE06-D3(BJ)": [8.2, 9.6, 10.5], "ωB97M-V": [9.1, 10.3, 11.1], "spread": [2.4, 2.0, 1.7]}}}, "fastest_reaction_by_r²SCAN+rVV10_at_250_C": {"equation": "O–H* + RuO₄ → O–RuO₃(OH)*", "doubts": ["Some of these results are doubtful; see the notes after them."], "sort": "addition of the face's O–H to its oxo ligand", "lengths_at_its_top_Å": {"O–H, parting": 1.39, "H–O, forming": 1.07, "Ru–O, forming": 2.22}, "bader_charge_of_the_gas's_atoms_at_its_end_e": -0.1, "barrier_eV": {"r²SCAN+rVV10": 1.28, "rev-vdW-DF2": 1.2, "optB88-vdW": 1.24, "ωB97M-V": 1.59}, "top_eV": {"r²SCAN+rVV10": 0.64, "rev-vdW-DF2": 0.71, "optB88-vdW": 0.53, "HSE06-D3(BJ)": 0.81, "ωB97M-V": 0.97, "spread": "0.44 eV (69%)"}, "vibrations": "calculated", "log10_prefactor_per_second_at_250_C": 11.0, "notes_on_the_results": {"doubts": ["By r²SCAN+rVV10 at 250 °C its product mostly falls back, so its rate rests on the assumed further step, and would be higher if that is quicker."]}}, "log10_rate_of_the_fastest_reaction_per_site_per_second": {"r²SCAN+rVV10": [-19.1, -17.8, -16.9], "rev-vdW-DF2": [-20.4, -18.8, -17.7], "optB88-vdW": [-17.9, -16.8, -16.0], "HSE06-D3(BJ)": [-20.7, -19.1, -17.9], "ωB97M-V": [-21.1, -19.4, -18.2], "spread": [3.2, 2.6, 2.2]}}}, "co_reactant_on_the_clean_surface": {"oxidised Co": {"cell": "1.40 nm², 120 atoms before the gas, 1×1 k-points and 540 eV", "whole_molecule": {"held_by": "no bond or hydrogen bond, going by distances", "shortest_distances_Å": {"its H to the face's Co": 2.86}, "bader_charge_of_the_bound_molecule_e": -0.01, "binding_energy_eV": {"r²SCAN+rVV10": -0.11, "rev-vdW-DF2": -0.05, "optB88-vdW": -0.08, "HSE06-D3(BJ)": -0.12, "spread": "0.07 eV (64%)"}, "vibrations": "calculated", "desorption": {"log10_rate_constant_per_second": {"r²SCAN+rVV10": [12.8, 12.9, 12.9], "rev-vdW-DF2": ["at once", "at once", "at once"], "optB88-vdW": ["at once", "at once", 13.1], "HSE06-D3(BJ)": [12.7, 12.8, 12.8]}}}, "fastest_reaction_by_r²SCAN+rVV10_at_250_C": {"equation": "OH* + H₂ → H* + H₂O (one of its paths)", "doubts": ["Some of these results are doubtful; see the notes after them."], "sort": "condensation of its H–H with the face's O–H group", "lengths_at_its_top_Å": {"H–H, parting": 0.81, "H–O, forming": 1.74, "Co–H, forming": 1.81}, "barrier_eV": {"r²SCAN+rVV10": 0.41, "rev-vdW-DF2": 0.33, "optB88-vdW": 0.36, "HSE06-D3(BJ)": 0.44, "spread": "0.11 eV (27%)"}, "top_eV": {"r²SCAN+rVV10": 0.3, "rev-vdW-DF2": 0.28, "optB88-vdW": 0.28, "HSE06-D3(BJ)": 0.32, "spread": "0.04 eV (13%)"}, "reaction_energy_with_the_by_product_in_the_gas_eV": {"r²SCAN+rVV10": 0.99, "rev-vdW-DF2": 0.51, "optB88-vdW": 0.64, "HSE06-D3(BJ)": 0.97, "spread": "0.48 eV (48%)"}, "desorption_barrier_of_the_by_product_eV": {"r²SCAN+rVV10": 1.15, "rev-vdW-DF2": 0.73, "optB88-vdW": 0.81, "HSE06-D3(BJ)": 1.19, "spread": "0.46 eV (40%)"}, "vibrations": "calculated and estimated", "notes_on_the_results": {"doubts": ["Its top has no imaginary vibration among the atoms that were moved, so it's very flat, or needs more of the face to move."]}}, "log10_rate_of_the_fastest_reaction_per_site_per_second": {"r²SCAN+rVV10": [-5.0, -2.7, -1.1], "rev-vdW-DF2": [-0.1, 0.9], "optB88-vdW": [-0.9, 0.5, 1.3], "HSE06-D3(BJ)": [-4.8, -2.5, -1.0]}, "other_reactions": [{"equation": "H₂ → H* + H*", "r²SCAN+rVV10": {"top_eV": 0.29, "reaction_energy_eV": -0.16}, "notes_on_the_results": {"doubts": ["At 250 °C its product mostly falls back."]}}, {"equation": "OH* + H₂ → H* + H₂O (one of its paths)", "doubts": ["Some of these results are doubtful; see the notes after them."], "r²SCAN+rVV10": {"top_eV": 0.2, "reaction_energy_with_the_by_product_in_the_gas_eV": 1.33, "the_same_with_the_product_settled_to_a_lower_form_which_the_rates_do_not_use_eV": 0.99}, "notes_on_the_results": {"doubts": ["Its rate has the by-product leave before the product takes its settled form. If the two go together, the reaction may last more readily than its rate says, by up to 3.2 decades in r²SCAN+rVV10 at 250 °C."]}}]}}, "comparison": {"about": "These are calculated steps on ideal slabs, and no forecast of whether or where a film grows, even where the methods agree. A rule that we built on such steps called 22 of 50 published cases of selective deposition rightly (44%), where always saying “no selectivity” gets 25. What follows comes from the same states as the rates above. The precursor's uptake is how often an empty site gains it for at least a second. Where the bound molecule stays that long, every collision is assumed to count, less any that a calculated saddle before that state turns back. Otherwise it's the collisions times the chance of its likeliest reaction that leaves its central atom there. It has a range where a product can fall back or carry that atom off, or where the whole molecule, if it ignored its neighbours, would fill most sites but leaves within a second, as the further step that uses that state up takes a second or no time. Where r²SCAN+rVV10 has a by-product leave within that second, its calculated exit is the further step, and gives no range.", "log10_of_the_precursor's_uptake_on_oxidised Co_over_that_on_SiO₂": {"r²SCAN+rVV10": ["11.3 to 23.4", "10.0 to 22.0", "9.1 to 21.1"], "rev-vdW-DF2": ["12.2 to 24.7", "10.7 to 23.1", "9.6 to 21.9"], "optB88-vdW": ["10.1 to 22.2", "9.0 to 21.1", "8.2 to 20.3"], "HSE06-D3(BJ)": ["13.4 to 25.0", "10.7 to 22.4", "6.9 to 22.2"], "spread": [3.3, 2.0, 2.7]}, "at_250_C": "By r²SCAN+rVV10, on oxidised Co the precursor binds by 3.8 eV and stays, and is assumed to be taken up at every collision, which is an upper limit, as any barrier on its way in is left out. On oxidised Co the face has to rearrange to reach its bound state. On SiO₂ the precursor is taken up by reacting (O–H* + RuO₄ → O–RuO₃(OH)*), at under 10^-10 s⁻¹, or at about 10^-6 s⁻¹ if that product, which can fall back, is used up at once. Its calculated uptake is at least tenfold faster on oxidised Co by all 4 methods."}, "run_times": {"about": "Measured hours of all the calculations that this pair draws on, most of which other records share. A card is a GPU.", "programs": ["dft", "dft", "PET-MAD-S 1.6.0", "PET-OMat-S 1.0.0", "dft-python", "simple-dftd3 1.7"], "r²SCAN+rVV10": {"core_hours": 2643.2, "card_hours": 1.7}, "rev-vdW-DF2": {"core_hours": 43.21}, "optB88-vdW": {"core_hours": 55.07}, "HSE06-D3(BJ)": {"core_hours": 384.8, "card_hours": 0.2}, "ωB97M-V": {"core_hours": 0.08, "card_hours": 0.05}, "searches, and other runs": {"core_hours": 438.84, "card_hours": 0.16}}}